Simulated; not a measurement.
{"formula": "Ca2PdCu3Sb4", "space_group": "P-4m2", "property": "orbital make-up of the electronic states", "method": {"name": "r²SCAN, with Löwdin's projections of the states", "program": "our DFT code", "known_error": "In our tests on 61 crystals, our DFT code and VASP agreed within 0.05 eV on a centre and 1 point on a share nine times in ten, but another choice of orbitals often changes a share by 10 to 60% of itself, and typically moves a centre by 0.1 eV, or by 0.3 for an early metal's d and 0.7 for a metal's p."}, "notes": ["Our DFT code projects the states on free atoms' orbitals, made orthogonal by Löwdin's method, and our own script averages over energy, so counts and shares are approximate.", "A shell's centre is the mean energy of the middle 80% of its filled states, over all its element's atoms, and its marks are the means around their 10% and 90% points. Its count includes its share of the bonds, so a formally empty shell has one too.", "Energies are from the Fermi level, and states are counted down to −12 eV, or −17 for Sb 5s and Sb 5p. A shell may have gaps between its marks, so its centre is a mean and needn't be a level. Weight in a distant band can pull a mark far out, and the centre too.", "Densities of states are of both spins, and are converged to about 5%, except beside narrow peaks and in dips. Those at the Fermi level are averaged over about 0.1 eV, so beside a steep edge they take in its tail.", "The rest of the states lies in shells that aren't named, such as most elements' outer s, or in no orbital, as between the atoms. Most metals' empty p shells aren't projected on, so their neighbours' counts and shares take in part of that weight.", "The empty d shell of Ca is projected on for the shares, and not for the counts.", "The d shell of Ca is wide enough to take in part of the neighbours' states, so its weight at the Fermi level can be too high.", "These states are calculated without spin–orbit coupling, which would split Sb 5p."], "values": {"filled_shells": {"Pd 4d": {"electrons_per_atom": 9.5, "centre_eV": -3.14, "lower_mark_eV": -4.6, "upper_mark_eV": -1.3}, "Cu 3d": {"electrons_per_atom": 9.8, "centre_eV": -3.35, "lower_mark_eV": -4.3, "upper_mark_eV": -2.3}, "Sb 5s": {"electrons_per_atom": 1.7, "centre_eV": -9.7, "lower_mark_eV": -11.6, "upper_mark_eV": -3.6}, "Sb 5p": {"electrons_per_atom": 4.0, "centre_eV": -3.41, "lower_mark_eV": -6.1, "upper_mark_eV": -0.7}}, "states_at_the_fermi_level_per_eV_per_atom": 0.35, "mean_states_per_eV_per_atom_in_ranges_from_the_fermi_level": {"−1.5 to 0 eV": 0.47, "−0.3 to 0 eV": 0.38, "0 to 0.3 eV": 0.31, "0 to 1.5 eV": 0.21}, "shares_at_the_fermi_level_percent": {"Sb 5p": 54, "Ca 3d": 13, "Cu 3d": 11, "Pd 4d": 10, "Sb 5s": 4, "the rest": 9}, "states_at_the_fermi_level_per_eV_per_atom_of_its_element": {"Ca 3d": 0.22, "Pd 4d": 0.36, "Cu 3d": 0.12, "Sb 5s": 0.031, "Sb 5p": 0.46}}, "structure": {"cell": {"a": 4.492, "c": 10.805}, "sites": [["Ca", "2g", 0, 0.5, 0.2302], ["Pd", "1a", 0, 0, 0], ["Cu", "1b", 0.5, 0.5, 0], ["Cu", "2g", 0, 0.5, 0.6342], ["Sb", "1c", 0.5, 0.5, 0.5], ["Sb", "1d", 0, 0, 0.5], ["Sb", "2g", 0, 0.5, 0.8664]], "relaxed_in": "r²SCAN", "starting_structure": "a calculated one from the Alexandria database"}, "ground_state": {"method": "r²SCAN", "program": "our DFT code", "energy_above_hull_meV_per_atom": 82, "magnetic_order": "none"}, "notes_on_the_results": {"notes": ["Within 1.5 eV of the Fermi level the density of states, per eV and atom and averaged over about 0.1 eV, is highest (0.59) at −1.35 eV. Within 1.5 eV of the Fermi level it is lowest (0.14) at +1.25 eV."]}, "run_times": {"this_property": ["Our DFT code, r²SCAN single point with density of states, 2 runs (10 atoms, 256 k-points, 1,350-point k-mesh for the density of states): 33 to 40 s each on 16 vCPUs (AMD EPYC).", "Of these, the runs added for the analysis of the shells (methods run: r²SCAN) used 8.8 vCPU-minutes.", "Of these, the runs added for the analysis of the Fermi level (methods run: r²SCAN) used 11 vCPU-minutes.", "A calculation may also rest on runs that weren't added for it."]}}